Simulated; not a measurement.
{"formula": "Ru2Si3", "space_group": "Pbcn", "property": "refractive index and optical absorption", "method": {"name": "r²SCAN by independent particles, moved to HSE06's gap, without excitons, local fields, phonons or spin–orbit coupling", "program": "dft", "known_error": "In our tests on 54 crystals with direct gaps over 1.2 eV, it missed the refractive index measured below the gap by 3% on average, while Abbe numbers were about a quarter too high, and absorption near the edge was often only half the measured."}, "notes": ["The onsets share the error of HSE06's gap. In our tests on 13 compounds of Ru, Rh or Os without moments, to which it gave under 2.3 eV, HSE06's gap was always wider than the measured one, by 0.35 eV on average.", "The remaining notes are on the crystal's structure and ground state.", "In an intermetallic compound, boride, carbide or silicide of a transition metal, the gap in r²SCAN can be too wide as well as too narrow."], "caution": "Some of these results are doubtful; see the notes after them.", "values": {"refractive_index_at_long_wavelengths": 4.14, "electronic_permittivity": 17.1, "refractive_index_at_589_nm": 5.46, "refractive_index_at_589_nm_by_polarisation": {"along a": 5.5, "along b": 5.57, "along c": 5.32}, "birefringence_at_long_wavelengths": 0.24, "birefringence_at_589_nm": 0.253, "abbe_number": null, "onset_of_direct_absorption_at_1_per_μm_eV": 1.77, "onset_above_band_gap_eV": 0.68, "onset_of_direct_absorption_at_10_per_μm_eV": 2.09, "direct_absorption_at_589_nm_per_μm": 12, "efficiency_of_an_ideal_solar_cell_0.5_μm_thick_by_direct_absorption_percent": 16.0}, "structure": {"cell": {"a": 11.084, "b": 8.946, "c": 5.537}, "sites": [["Ru", "4c", 0, 0.0399, 0.25], ["Ru", "4c", 0, 0.5761, 0.25], ["Ru", "8d", 0.2457, 0.1877, 0.2372], ["Si", "8d", 0.0739, 0.2061, 0.9427], ["Si", "8d", 0.1328, 0.3971, 0.3964], ["Si", "8d", 0.1792, 0.0631, 0.5869]], "relaxed_in": "r²SCAN", "starting_structure": "a calculated one from the Materials Project"}, "ground_state": {"method": "r²SCAN", "program": "dft", "energy_above_hull_meV_per_atom": 0, "magnetic_order": "none"}, "notes_on_the_results": {"notes": ["Every transition is moved up by 0.43 eV, which makes the least direct gap 1.09 eV, as in HSE06. That is also its band gap.", "The transition across r²SCAN's least direct gap, at Γ, is forbidden or nearly so: its Kane energy 2|p|²/m is under 0.01 eV. The first transition at that point whose mean Kane energy is 1 eV or more lies 0.68 eV higher.", "Direct absorption that is under 1 per μm, but can still matter in a thick piece, begins at the least direct gap of 1.09 eV.", "Some polarisation reaches 1 per μm at 1.71 eV, and at 1.90 eV all of them do, a spread of 0.19 eV. By axis, it is first reached at 1.90 eV along a, 1.87 eV along b and 1.71 eV along c.", "Up to 8 eV, the mean ε₂, smoothed, has peaks of 21 at 2.7 eV and 17 at 6.5 eV.", "Light of 589 nm lies above the direct gap, so the index there is the real part of a complex one, which we haven't tested and which can change fast with the wavelength. The mean index rises by 0.5145 from 656 to 486 nm, for an Abbe number of 8.7, which doesn't count, since the crystal absorbs at or near those wavelengths.", "Sunlight (AM1.5G) offers 44.4 mA/cm² above the band gap of 1.09 eV, of which a film 500 nm thick on a mirror, with no reflection at its front, absorbs 22.3. With only the radiative loss of a perfect absorber with that gap, a film's efficiency would be 16.0%.", "The remaining notes are on the crystal's structure and ground state.", "Learned potentials relaxed some other structures of this formula and put them higher, and DFT didn't calculate them, so one may still be lower."]}, "run_times": {"this_property": ["HSE06 single point with band energies (40 atoms, 45 k-points, bands at 1 k-point): 3.5 min on 32 vCPUs (AMD EPYC).", "r²SCAN single point with independent-particle optics, 2 runs (40 atoms, 60 k-points): 26 s (1 k-point for the optics, 131 empty bands) and 9.7 min (198 empty bands) on 16 vCPUs (AMD EPYC).", "Together these used 4.6 vCPU-hours."]}}